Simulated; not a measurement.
{"formula": "Ti2IrPdAl2", "space_group": "P-6m2", "property": "magnetic ground state among collinear orders", "method": {"name": "r²SCAN", "program": "dft", "known_error": "On metals with no moment on V to Ni or in an f shell in our tests, it told rightly whether a magnet has a net moment or is an antiferromagnet in 4 of 7, gave moments to 7 of 18 that have no magnetic order, and made weak magnets' moments several times too large. Its competing phases and elements may have used any of our builds. Put on one zero, their energies agreed within 0.13 meV per atom in nine of ten, but about one magnetic run in fifty ended in another state."}, "notes": ["The moments are spins alone, and a site's is that within a sphere whose radius is about 0.4 of its atom's shortest bond.", "The values with spin–orbit coupling rest on a further run, with no atom moved and the spins started along c. All the others leave it out."], "caution": "Some of these results are doubtful; see the notes after them.", "structure": {"cell": {"a": 4.417, "c": 5.34}, "sites": [["Ti", "2g", 0, 0, 0.2383], ["Ir", "1c", "1/3", "2/3", 0], ["Pd", "1f", "2/3", "1/3", 0.5], ["Al", "1d", "1/3", "2/3", 0.5], ["Al", "1e", "2/3", "1/3", 0]], "relaxed_in": "r²SCAN", "starting_structure": "a calculated one from the Open Quantum Materials Database"}, "values": {"magnetic_order": "antiferromagnetic", "kind_of_order_is_decided_in_this_method": true, "net_moment_μB_per_formula_unit": 0.0, "site_moments_μB": {"Ti": [0.31, -0.31]}, "with_spin_orbit": {"sizes_of_spin_moments_μB": {"Ti": 0.32}}, "without_it_on_the_same_k_points": {"sizes_of_spin_moments_μB": {"Ti": 0.33}}, "list_of_orders": [{"order": "the ground state's order (spins opposed in all of the Ti–Ti pairs at 2.83 Å and none at 4.41 Å)", "energy_meV_per_magnetic_atom": -7.6}, {"order": "spins opposed in all of the Ti–Ti pairs at 2.83 Å and 1/3 at 4.41 Å", "energy_meV_per_magnetic_atom": -7.1}, {"order": "spins opposed in all of the Ti–Ti pairs at 2.83 Å and 2/3 at 4.41 Å", "energy_meV_per_magnetic_atom": -7.1}, {"order": "spins opposed in none of the Ti–Ti pairs at 2.83 Å and 2/3 at 4.41 Å", "energy_meV_per_magnetic_atom": -0.4}, {"order": "parallel spins", "energy_meV_per_magnetic_atom": 0}]}, "ground_state": {"method": "r²SCAN", "program": "dft", "energy_above_hull_meV_per_atom": 82}, "notes_on_the_results": {"notes": ["By their coarse meshes of k-points, the list's energies can be several meV off.", "Spins are parallel out to 2.55 Å, and opposed in all of the Ti–Ti pairs at 2.79 Å. The spins form (001) layers 2.5 to 2.8 Å apart, two up and two down. DFT often gives a metal weak moments that the real one lacks, so this one's may not be real.", "This is the lowest state found from ten collinear starts. The list's distances and energies, per Ti, are from rougher runs with fewer k-points, on the structure relaxed from parallel spins. With the two compared states relaxed and with the full k-points, this state lies 9.6 meV per Ti below parallel spins. The list leaves out further states, from −0.2 up."]}}